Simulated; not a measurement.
{"formula": "Mn6O7F5", "space_group": "Cm", "property": "surface energy and band edges", "of": {"face": "(1 0 -1)", "terminations": ["2 F, with O at 0.10 Å beneath it as cut", "3 F, with Mn6O6 at 1.29 Å beneath it as cut"]}, "method": {"name": "r²SCAN+U (U = 1.7 eV on Mn) on a slab", "program": "dft"}, "notes": ["The cut breaks 7.3 Mn–F (2.20 to 2.35 Å) and 1.8 Mn–O (2.18 Å) bonds per nm², besides 1.8 Mn–F (2.53 Å) contacts, for the two new faces together.", "The slab's two sides differ, so its energy and stress are their means, and any pair of numbers is in the order of the terminations.", "With a U, the d or f electrons at a face may have several states, and no other was sought.", "The slab is bare and stoichiometric. A learned potential (PET-OMat) chose its cut.", "The remaining notes are on the crystal's structure and ground state.", "In our tests on oxides, the gap in r²SCAN with a U missed measured ones by 0.5 eV on average, and was about as often too wide as too narrow.", "r²SCAN+U can choose the wrong magnetic order, or give one to a crystal that really has none."], "caution": "Some of these results are doubtful; see the notes after them.", "values": {"mean_surface_energy_J_per_m2": null, "ionisation_energy_eV": null, "electron_affinity_eV": null}, "structure": {"cell": {"a": 9.178, "b": 6.163, "c": 7.886, "beta": 117.65}, "sites": [["Mn", "2a", 0, 0, 0], ["Mn", "2a", 0.0094, 0, 0.4871], ["Mn", "2a", 0.3375, 0, 0.8335], ["Mn", "2a", 0.3496, 0, 0.3227], ["Mn", "2a", 0.666, 0, 0.1793], ["Mn", "2a", 0.6683, 0, 0.6482], ["O", "2a", 0.575, 0, 0.3909], ["O", "4b", 0.0007, 0.3025, 0.0052], ["O", "4b", 0.1734, 0.1976, 0.6608], ["O", "4b", 0.3427, 0.3048, 0.3227], ["F", "2a", 0.127, 0, 0.2973], ["F", "2a", 0.2174, 0, 0.0184], ["F", "2a", 0.4627, 0, 0.6389], ["F", "2a", 0.7684, 0, 0.9317], ["F", "2a", 0.885, 0, 0.6891]], "relaxed_in": "r²SCAN+U (U = 1.7 eV on Mn)", "starting_structure": "a calculated one from the Materials Project", "slab": {"atoms": 180, "thickness_A": 18.0, "surface_cell": {"a": 10.82, "b": 10.83, "gamma": 110.6}}}, "ground_state": {"method": "r²SCAN+U", "program": "dft", "energy_above_hull_meV_per_atom": 27, "magnetic_order": "antiferromagnetic"}, "notes_on_the_results": {"notes": ["As cut, the slab has an electric field inside, from a polar cut or from charge that passes between its sides, and it wasn't relaxed. Another termination of this face needn't have one. Such a field tilts a slab's levels, and makes its energy depend on its thickness. So its figures are unreliable, and none is given as a value."], "on_the_method": {"known_error": "None applies, since it gives no value."}}, "run_times": {"this_property": ["The learned potential PET-OMat, first guess at the structure, which DFT may not use (36 atoms): 15 s on 4 vCPUs (AMD EPYC).", "The learned potential PET-OMat, screening and relaxations of candidate slabs, 2 runs: 2.1 min (at most 96 atoms, 3 faces) and 5.8 min (at most 200 atoms, 13 faces) on 16 vCPUs.", "r²SCAN+U single point, 4 runs (spin-polarised): from 29 s (36 atoms, 28 k-points) to 11 min (36 atoms, 450 k-points) on 16 vCPUs, summing to 28 min.", "r²SCAN+U single point (180 atoms, 25 k-points, spin-polarised, cell with vacuum): 34 min on 32 vCPUs (Intel Xeon).", "r²SCAN+U single point with band energies (36 atoms, 24 k-points, bands at 1 k-point, spin-polarised): 36 s on 16 vCPUs (Intel Xeon).", "HSE06 single point with band energies (36 atoms, 24 k-points, bands at 4 k-points, spin-polarised): 3.1 min on 32 vCPUs (Intel Xeon).", "Together these used 30 vCPU-hours.", "These runs were for 2 cuts of its faces together."]}}